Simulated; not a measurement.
{"formula": "Ca3Au3Si", "space_group": "C2/m", "property": "plasma frequency and Fermi velocity", "method": {"name": "r²SCAN", "program": "The DFT code and BoltzTraP2 26.3.1", "known_error": "In our tests on 28 metals, its plasma frequencies missed the measured ones by 13% in the median and were mostly too high, most of all in the magnets Fe and FeSn, at 1.7 and 2.6 times the measured."}, "notes": ["BoltzTraP2 interpolated the bands from 1573 irreducible k-points. The sums over the Fermi surface are at 300 K, without spin–orbit coupling. The plasma frequency is Drude's, unscreened. All electrons are taken to have one mean free path λ, which isn't calculated. Correlations that make electrons heavier are left out."], "structure": {"cell": {"a": 10.823, "b": 4.261, "c": 15.104, "beta": 109.61}, "sites": [["Ca", "4i", 0.0287, 0, 0.3902], ["Ca", "4i", 0.1032, 0, 0.9196], ["Ca", "4i", 0.2505, 0, 0.2341], ["Au", "4i", 0.3517, 0, 0.4554], ["Au", "4i", 0.3839, 0, 0.9217], ["Au", "4i", 0.459, 0, 0.7589], ["Si", "4i", 0.2602, 0, 0.606]], "relaxed_in": "r²SCAN", "starting_structure": "a calculated one from the Alexandria database"}, "values": {"plasma_frequency_eV": 3.33, "rms_fermi_velocity_1e5_m_per_s": 4.86, "resistivity_times_mean_free_path_1e-16_ohm_m2": 23.1, "lowest_plasma_frequency_eV": 1.85, "highest_plasma_frequency_eV": 3.97, "resistivity_times_mean_free_path_along_best_axis_1e-16_ohm_m2": 15.5, "resistivity_times_mean_free_path_along_worst_axis_1e-16_ohm_m2": 65.9}, "ground_state": {"method": "r²SCAN", "program": "dft", "energy_above_hull_meV_per_atom": 52, "magnetic_order": "none"}, "notes_on_the_results": {"notes": ["The plasma frequency is 3.97 eV along b, 3.75 at 16° from the normal to the ab plane and 1.85 at 16° from a, with a root mean square of 3.33. On their own k-mesh, these sums have 0.42 states per eV and atom at the Fermi level.", "The resistivity times λ is 15.5 × 10⁻¹⁶ Ω m² along b, 19.8 at 15° from the normal to the ab plane and 65.9 at 15° from a, with a harmonic mean of 23.1."]}, "run_times": {"this_property": ["r²SCAN single point with band energies, 8 runs (14 atoms, 144 k-points): from 11 s (bands at 64 k-points) to 55 s (bands at 787 k-points) on 16 vCPUs (AMD EPYC), summing to 4.7 min.", "BoltzTraP2, band interpolation and Boltzmann transport, 4 runs (14 atoms): from 3 s (8 bands, 64 irreducible k-points) to 13 s (9 bands, 1,573 irreducible k-points) on 4 vCPUs (AMD EPYC), summing to 25 s.", "Together these used 77 vCPU-minutes."]}}